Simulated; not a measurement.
{"formula": "Fr2LiCeBr6", "space_group": "Fm-3m", "property": "Bader charges", "method": {"name": "r²SCAN+U (U = 1 eV on Ce), with Bader's analysis of the density", "program": "our DFT code", "known_error": "In our tests on over 100 crystals, our DFT code's and VASP's mean charges of an element differed by 0.01 e in the median, and by about 0.3 e at most, in perchlorates, where our DFT code's match a calculation with all the electrons."}, "notes": ["A Bader charge is not an oxidation state: in a salt it's usually smaller, and in an alloy it also counts how the atoms share the space.", "Our own script averages the atoms' charges, and gives any maximum of the density on a bond between two like atoms of a non-metal or metalloid to those atoms.", "The values leave out spin–orbit coupling.", "The remaining notes are on the crystal's structure and ground state.", "Nearly all the compounds of Fr from which the hull is built are copies of like elements' compounds, so a missing competing phase is likelier than usual.", "In our tests on UO₂, CeO₂ and CeF₃, the gap in r²SCAN+U was about 1 to 3 eV too narrow (against the measured gaps in Chen and Kaltsoyannis, J. Phys. Chem. C 126, 11426, 2022; Lukens et al., Chemical Science, 2023; and Itoh et al., Journal of Luminescence, 2009).", "r²SCAN+U can choose the wrong magnetic order, or give one to a crystal that really has none."], "caution": "The crystal's structure or ground state is in some doubt; see the notes after the results.", "values": {"mean_charges_e": {"Fr": 0.88, "Li": 0.92, "Ce": 1.97, "Br": -0.77}, "mean_basin_volumes_Å3": {"Fr": 45.0, "Li": 4.1, "Ce": 20.6, "Br": 41.4}}, "structure": {"cell": {"a": 11.332}, "sites": [["Fr", "8c", 0.25, 0.25, 0.25], ["Li", "4a", 0, 0, 0], ["Ce", "4b", 0.5, 0.5, 0.5], ["Br", "24e", 0.244, 0, 0]], "relaxed_in": "r²SCAN+U (U = 1 eV on Ce)", "starting_structure": "a guess, made by putting other elements into another crystal's structure, with its cell estimated from like compounds, by learned potentials and a fit to DFT's volumes"}, "ground_state": {"method": "r²SCAN+U", "program": "our DFT code", "energy_above_hull_meV_per_atom": 0, "magnetic_order": "ferromagnetic", "kind_of_order_is_decided_in_this_method": false}, "notes_on_the_results": {"notes": ["The remaining notes are on the crystal's structure and ground state.", "The magnetic order is undecided, since the lowest states are too close to rank with confidence. The spins lie 8.0 Å or more apart and hardly couple, so they would be paramagnetic at all but the lowest temperatures."]}, "run_times": {"this_property": ["Our DFT code, r²SCAN+U single point with Bader charges (10 atoms, 128 k-points, spin-polarised): 46 s on 4 vCPUs (Intel Xeon)."]}}